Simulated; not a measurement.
{"formula": "Mg16CuAl12", "space_group": "Cm", "property": "relaxed structure and formation energy", "method": {"name": "r²SCAN", "program": "dft", "known_error": "On alloys and other crystals with few anions or none in our tests, it missed measured formation enthalpies by 0.05 eV per atom and volumes by 1.5% on average. Its competing phases and elements may have used any of our builds. Put on one zero, their energies agreed within 0.13 meV per atom in nine of ten, but about one magnetic run in fifty ended in another state."}, "notes": ["A learned potential took the relaxation's first steps, and DFT finished it. No distortion of lower symmetry was looked for, except any that an order of spins or orbitals brings, so the crystal may be unstable against one.", "The hull is built from a list of measured and predicted phases of these elements, in the same method. Most of those were relaxed by a learned potential and then loosely by DFT, which in a few left the potential's cell as it was.", "In our tests the cohesive energies of 22 transition metals missed by 0.4 eV per atom on average, and a compound carries its elements' errors in proportion.", "The states at the Fermi level are averaged over about 0.1 eV.", "A label such as Mg1 counts that element's sites, in the structure's order.", "The formation energy is relative to hcp Mg, fcc Cu and fcc Al."], "structure": {"cell": {"a": 10.384, "b": 14.629, "c": 8.959, "beta": 124.55}, "sites": [["Mg", "2a", 0, 0, 0], ["Mg", "2a", 0.0095, 0, 0.356], ["Mg", "2a", 0.3156, 0, 0.0572], ["Mg", "2a", 0.3813, 0, 0.6878], ["Mg", "4b", 0.018, 0.3086, 0.6617], ["Mg", "4b", 0.0469, 0.3677, 0.3604], ["Mg", "4b", 0.2033, 0.2013, 0.0304], ["Mg", "4b", 0.3297, 0.3258, 0.3541], ["Mg", "4b", 0.3466, 0.3409, 0.7504], ["Mg", "4b", 0.4483, 0.1548, 0.9509], ["Cu", "2a", 0.6791, 0, 0.7058], ["Al", "2a", 0.6428, 0, 0.1772], ["Al", "2a", 0.8176, 0, 0.5433], ["Al", "4b", 0.0974, 0.0928, 0.7139], ["Al", "4b", 0.186, 0.1854, 0.5324], ["Al", "4b", 0.2302, 0.408, 0.9812], ["Al", "4b", 0.2695, 0.0912, 0.3372], ["Al", "4b", 0.4987, 0.3133, 0.1635]], "relaxed_in": "r²SCAN", "before_relaxation": {"source": "a calculated one from the Alexandria database", "space_group": "Cm", "cell": {"a": 10.459, "b": 14.74, "c": 9.034, "beta": 124.81}, "sites": [["Mg", "2a", 0, 0, 0], ["Mg", "2a", 0.0086, 0, 0.3529], ["Mg", "2a", 0.3147, 0, 0.0554], ["Mg", "2a", 0.3823, 0, 0.6867], ["Mg", "4b", 0.0186, 0.3075, 0.6596], ["Mg", "4b", 0.0476, 0.3694, 0.3588], ["Mg", "4b", 0.2041, 0.2015, 0.0289], ["Mg", "4b", 0.3294, 0.3265, 0.3511], ["Mg", "4b", 0.3481, 0.3412, 0.7493], ["Mg", "4b", 0.4474, 0.1549, 0.9477], ["Cu", "2a", 0.6782, 0, 0.7006], ["Al", "2a", 0.6435, 0, 0.1741], ["Al", "2a", 0.8194, 0, 0.5405], ["Al", "4b", 0.0977, 0.0928, 0.7108], ["Al", "4b", 0.1854, 0.1855, 0.5294], ["Al", "4b", 0.2305, 0.4082, 0.9796], ["Al", "4b", 0.2693, 0.0912, 0.3361], ["Al", "4b", 0.4986, 0.3128, 0.1614]]}}, "values": {"formation_energy_eV_per_atom": -0.02, "energy_above_hull_meV_per_atom": 22, "cohesive_energy_eV_per_atom": 2.58, "band_gap_eV": 0.0, "states_at_fermi_level_per_eV_per_atom": 0.3, "unenhanced_sommerfeld_coefficient_mJ_per_K2_per_mol_of_atoms": 0.7, "density_g_per_cm3": 2.3, "volume_Å3_per_atom": 19.33, "magnetic_order": "none", "dimensions_of_bonding": 3, "is_polar": true, "nearest_neighbours_Å": {"Cu–Al": 2.56, "Al–Al": 2.65, "Mg–Cu": 2.8, "Mg–Al": 2.83, "Mg–Mg": 2.99}, "neighbours": {"Mg1": "1 Cu at 2.84 Å, 6 Mg (4 at 2.99 to 3.13 and 2 at 3.54 Å) and 9 Al at 3.02 to 3.52 Å", "Mg2": "12 Al at 3.10 to 3.25 Å and 4 Mg (1 at 3.13, 2 at 3.15 and 1 at 3.27 Å)", "Mg3": "5 Al (3 at 2.92 and 2 at 3.11 Å) and 7 Mg at 3.02 to 3.13 Å", "Mg4": "8 Al at 2.98 to 3.37 Å, 1 Cu at 3.00 Å and 5 Mg (2 at 3.05, 2 at 3.21 and 1 at 3.27 Å)", "Mg5": "5 Al at 2.83 to 3.23 Å, 7 Mg at 3.01 to 3.21 Å and 1 Cu at 3.17 Å", "Mg6": "5 Al at 2.83 to 3.06 Å, 7 Mg at 3.01 to 3.60 Å and 1 Cu at 3.22 Å", "Mg7": "5 Al at 2.87 to 3.09 Å and 8 Mg at 3.02 to 3.54 Å", "Mg8": "7 Mg at 3.02 to 3.60 Å and 9 Al at 3.05 to 3.49 Å", "Mg9": "1 Cu at 2.80 Å, 5 Al at 2.84 to 3.12 Å and 7 Mg at 2.99 to 3.46 Å", "Mg10": "5 Al at 2.85 to 3.18 Å and 8 Mg at 3.05 to 3.55 Å", "Cu": "3 Al (1 at 2.56 and 2 at 2.59 Å) and 8 Mg at 2.80 to 3.22 Å", "Al1": "3 Al (1 at 2.70 and 2 at 2.74 Å) and 8 Mg at 2.92 to 3.19 Å", "Al2 and Al5": "1 Cu at 2.56 to 2.59 Å, 3 Al at 2.68 to 2.75 Å and 8 Mg at 2.83 to 3.40 Å [distorted icosahedron]", "Al3, Al4 and Al7": "3 Al at 2.65 to 2.75 Å and 9 Mg at 2.84 to 3.52 Å [distorted icosahedron]", "Al6": "3 Al (1 at 2.67, 1 at 2.71 and 1 at 2.73 Å) and 8 Mg at 2.83 to 3.48 Å"}, "lowest_mixture_of_other_formulas": [{"formula": "Mg3Al2", "space_group": "P4_132", "share_of_atoms": 0.862, "formation_energy_eV_per_atom": -0.018, "structure_is_from": "OQMD"}, {"formula": "MgCuAl2", "space_group": "Cmcm", "share_of_atoms": 0.138, "formation_energy_eV_per_atom": -0.192, "structure_is_from": "the Materials Project"}], "energy_above_that_mixture_meV_per_atom": 22}, "notes_on_the_results": {"notes": ["Another structure of this formula, one from the Materials Project in space group R3m, lies 13 meV per atom above the crystal.", "No moments survive from a start with parallel spins."]}, "run_times": {"relaxation_and_ground_state": ["The learned potential PET-MAD, first guess at the structure, which DFT may not use (29 atoms): 19 s on 4 vCPUs (AMD EPYC).", "r²SCAN single point, 4 runs (29 atoms): from 12 s (4×4×4 k-mesh, light settings) to 38 s (180 k-points) on 16 vCPUs (AMD EPYC), summing to 94 s.", "r²SCAN relaxation, 2 runs (29 atoms): 30 s (72 k-points, 5 steps) and 64 s (180 k-points, 4 steps) on 16 vCPUs (AMD EPYC).", "r²SCAN single point with band energies (29 atoms, 90 k-points, bands at 156 k-points): 64 s on 16 vCPUs (AMD EPYC).", "Together these used 68 vCPU-minutes."]}}